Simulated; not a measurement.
{"formula": "Sc3BO6", "space_group": "Cmc2_1", "property": "orbital make-up of the electronic states", "method": {"name": "r²SCAN, with Löwdin's projections of the states", "program": "our DFT code", "known_error": "In our tests on 61 crystals, our DFT code and VASP agreed within 0.05 eV on a centre and 1 point on a share nine times in ten, but another choice of orbitals often changes a share by 10 to 60% of itself, and typically moves a centre by 0.1 eV, or by 0.3 for an early metal's d and 0.7 for a metal's p."}, "notes": ["Our DFT code projects the states on free atoms' orbitals, made orthogonal by Löwdin's method, and our own script averages over energy, so counts and shares are approximate.", "A shell's centre is the mean energy of the middle 80% of its filled states, over all its element's atoms, and its marks are the means around their 10% and 90% points. Its count includes its share of the bonds, so a formally empty shell has one too.", "What a shell has below the lowest energy that is counted, as in the 2s bands of N, O and F, is left out, so its count can be short.", "Energies are from the valence-band top, and states are counted down to −12 eV. A shell may have gaps between its marks, so its centre is a mean and needn't be a level. Weight in a distant band can pull a mark far out, and the centre too.", "The shares of the highest filled and the lowest empty state are means over any states that are degenerate with them. Those within 0.3 eV can differ, since a flatter band nearby can outweigh that state.", "The rest of the states lies in shells that aren't named, such as most elements' outer s, or in no orbital, as between the atoms. Most metals' empty p shells aren't projected on, so their neighbours' counts and shares take in part of that weight.", "The d shell of Sc is wide enough to take in part of the neighbours' states, so its weight in the filled states can be too high.", "The remaining notes are on the crystal's structure and ground state.", "The gap in r²SCAN is typically 20 to 30% too narrow, by our tests."], "values": {"filled_shells": {"Sc 3d": {"electrons_per_atom": 1.2, "centre_eV": -2.8, "lower_mark_eV": -5.0, "upper_mark_eV": -1.0}, "B 2p": {"electrons_per_atom": 1.0, "centre_eV": -4.84, "lower_mark_eV": -5.4, "upper_mark_eV": -3.2}, "O 2p": {"electrons_per_atom": 5.0, "centre_eV": -2.5, "lower_mark_eV": -5.2, "upper_mark_eV": -0.7}}, "shares_within_0.3_eV_of_the_valence_band_top_percent": {"O 2p": 91, "Sc 3d": 8, "the rest": 2}, "shares_within_0.3_eV_of_the_conduction_band_bottom_percent": {"Sc 3d": 89, "O 2p": 7, "B 2p": 1, "the rest": 3}, "shares_of_the_highest_filled_state_percent": {"O 2p": 94, "Sc 3d": 5, "the rest": 2}, "shares_of_the_lowest_empty_state_percent": {"Sc 3d": 91, "O 2p": 5, "B 2p": 1, "the rest": 3}}, "structure": {"cell": {"a": 8.159, "b": 10.212, "c": 4.84}, "sites": [["Sc", "4a", 0, 0.1021, 0], ["Sc", "8b", 0.1903, 0.3933, 0.0569], ["B", "4a", 0, 0.3044, 0.6066], ["O", "4a", 0, 0.2942, 0.3001], ["O", "4a", 0, 0.4411, 0.72], ["O", "8b", 0.1447, 0.24, 0.742], ["O", "8b", 0.1617, 0.0198, 0.281]], "relaxed_in": "r²SCAN", "starting_structure": "a calculated one from the Alexandria database"}, "ground_state": {"method": "r²SCAN", "program": "our DFT code", "energy_above_hull_meV_per_atom": 56, "magnetic_order": "none"}, "run_times": {"this_property": ["Our DFT code, r²SCAN single point with density of states (20 atoms, 80 k-points, 972-point k-mesh for the density of states): 40 s on 16 vCPUs (AMD EPYC)."]}}